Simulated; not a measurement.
{"formula": "BaSr12Ag6", "space_group": "Im-3", "property": "relaxed structure and formation energy", "method": {"name": "r²SCAN", "program": "dft", "known_error": "On alloys and other crystals with few anions or none in our tests, it missed measured formation enthalpies by 0.05 eV per atom and volumes by 1.5% on average. Its competing phases and elements may have used any of our builds. Put on one zero, their energies agreed within 0.13 meV per atom in nine of ten, but about one magnetic run in fifty ended in another state."}, "notes": ["A learned potential took the relaxation's first steps, and DFT finished it. No distortion of lower symmetry was looked for, except any that an order of spins or orbitals brings, so the crystal may be unstable against one.", "The hull is built from a list of measured and predicted phases of these elements, in the same method. Most of those were relaxed by a learned potential and then loosely by DFT, which in a few left the potential's cell as it was.", "In our tests the cohesive energies of 22 transition metals missed by 0.4 eV per atom on average, and a compound carries its elements' errors in proportion.", "The states at the Fermi level are averaged over about 0.1 eV.", "The formation energy is relative to bcc Ba, fcc Sr (ferromagnetic in r²SCAN, unlike the real metal; the moments lower that metal by about 8 meV per Sr atom) and fcc Ag.", "Our list of phases has no other structure of this formula, so none was compared."], "caution": "Some of these results are doubtful; see the notes after them.", "values": {"formation_energy_eV_per_atom": -0.149, "energy_above_hull_meV_per_atom": 39, "cohesive_energy_eV_per_atom": 2.3, "band_gap_eV": 0.0, "states_at_fermi_level_per_eV_per_atom": 0.7, "unenhanced_sommerfeld_coefficient_mJ_per_K2_per_mol_of_atoms": 1.66, "density_g_per_cm3": 3.82, "volume_Å3_per_atom": 41.99, "magnetic_order": "ferrimagnetic", "kind_of_order_is_decided_in_this_method": true, "net_moment_μB_per_formula_unit": 0.05, "dimensions_of_bonding": 3, "is_polar": false, "nearest_neighbours_Å": {"Ag–Ag": 2.77, "Sr–Ag": 3.19, "Ba–Sr": 4.23}, "neighbours": {"Ba": "12 Sr at 4.23 Å [icosahedron]", "Sr": "3 Ag (1 at 3.19 and 2 at 3.36 Å) and 1 Ba at 4.23 Å", "Ag": "1 Ag at 2.77 Å and 6 Sr (2 at 3.19 and 4 at 3.36 Å)"}, "lowest_mixture_of_other_formulas": [{"formula": "Sr3Ag2", "space_group": "R-3", "share_of_atoms": 0.789, "formation_energy_eV_per_atom": -0.236, "structure_is_from": "the Materials Project"}, {"formula": "BaSr17", "space_group": "C2/m", "share_of_atoms": 0.16, "formation_energy_eV_per_atom": -0.006, "structure_is_by_analogy": true}, {"formula": "Ba13Sr2", "space_group": "P-1", "share_of_atoms": 0.051, "formation_energy_eV_per_atom": -0.022, "structure_is_from": "Alexandria"}], "energy_above_that_mixture_meV_per_atom": 39}, "structure": {"cell": {"a": 11.685}, "sites": [["Ba", "2a", 0, 0, 0], ["Sr", "24g", 0, 0.1825, 0.3127], ["Ag", "12e", 0.1187, 0, 0.5]], "relaxed_in": "r²SCAN", "before_relaxation": {"source": "a calculated one from the Alexandria database", "space_group": "Im-3", "cell": {"a": 11.659}, "sites": [["Ba", "2a", 0, 0, 0], ["Sr", "24g", 0, 0.1837, 0.3086], ["Ag", "12e", 0.1205, 0, 0.5]]}}, "notes_on_the_results": {"notes": ["DFT often gives a metal weak moments that the real one lacks, so this one's may not be real."]}, "run_times": {"relaxation_and_ground_state": ["The learned potential PET-MAD, first guess at the structure, which DFT may not use (19 atoms): 22 s on 4 vCPUs (AMD EPYC).", "r²SCAN single point, 2 runs (19 atoms): 30 s (4×4×4 k-mesh, light settings) and 4.3 min (3×3×3 k-mesh, spin-polarised) on 4 vCPUs (Intel Xeon).", "r²SCAN single point, 2 runs (spin-polarised, light settings): 25 s (19 atoms, 4×4×4 k-mesh) and 42 s (38 atoms, 32 k-points) on 16 vCPUs (Intel Xeon).", "r²SCAN relaxation, 3 runs (19 atoms): from 31 s (5×5×5 k-mesh, 3 steps) to 79 s (4×4×4 k-mesh, spin-polarised, 5 steps) on 16 vCPUs, summing to 2.5 min.", "r²SCAN single point (38 atoms, 32 k-points, spin-polarised, light settings): 9.3 min on 16 vCPUs (Intel Xeon).", "r²SCAN single point with band energies (19 atoms, 5×5×5 k-mesh, bands at 23 k-points, spin-polarised): 93 s on 16 vCPUs (Intel Xeon).", "Together these used 4.2 vCPU-hours."]}}